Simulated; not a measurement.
{"formula": "Na3Tl2I5", "space_group": "R-3m", "property": "electric field gradients and quadrupole couplings", "method": {"name": "r²SCAN+rVV10", "program": "dft", "known_error": "In our tests on 74 crystals, 83 quadrupole couplings of various elements lay typically 10% from the measured ones, and within 25% four times in five, though small ones can be far off."}, "notes": ["The gradients are for atoms at rest. Vzz is the tensor's principal value of largest size. A coupling is the size of eQVzz/h, for the isotope's tabulated quadrupole moment Q (Stone, IAEA, INDC(NDS)-0833, 2021). A site's number counts its element's sites in the structure's order.", "Spin–orbit coupling is left out, which can move the gradients at and beside Tl and I. In our tests it moved some heavy elements' by next to nothing, and Bi's in Bi₂Se₃ by over half.", "We haven't compared a gradient at Tl with measurement, so the known error doesn't cover it.", "The remaining notes are on the crystal's structure and ground state.", "Without spin–orbit coupling, the gap in r²SCAN+rVV10 of a halide of Tl or Pb is typically about 10% too narrow.", "With spin–orbit coupling a gap in r²SCAN+rVV10 is usually too narrow, so it needn't be nearer the real one than the gap without."], "values": {"sites": {"Na1": {"Vzz_1e21_V_per_m2": 0.048, "asymmetry": 0.0, "isotope": "23Na", "quadrupole_coupling_size_MHz": 0.122, "highest_NQR_line_MHz": 0.061}, "Na2": {"Vzz_1e21_V_per_m2": 0.06, "asymmetry": 0.0, "isotope": "23Na", "quadrupole_coupling_size_MHz": 0.151, "highest_NQR_line_MHz": 0.075}, "Tl": {"Vzz_1e21_V_per_m2": -3.46, "asymmetry": 0.0}, "I1": {"Vzz_1e21_V_per_m2": -2.48, "asymmetry": 0.0, "Vzz_axis": "along c", "isotope": "127I", "quadrupole_coupling_size_MHz": 41.3, "highest_NQR_line_MHz": 12.4}, "I2": {"Vzz_1e21_V_per_m2": 3.51, "asymmetry": 0.0, "Vzz_axis": "along c", "isotope": "127I", "quadrupole_coupling_size_MHz": 58.4, "highest_NQR_line_MHz": 17.5}, "I3": {"Vzz_1e21_V_per_m2": 3.5, "asymmetry": 0.0, "Vzz_axis": "along c", "isotope": "127I", "quadrupole_coupling_size_MHz": 58.1, "highest_NQR_line_MHz": 17.4}}}, "structure": {"cell": {"a": 4.622, "c": 58.963}, "sites": [["Na", "3a", 0, 0, 0], ["Na", "6c", 0, 0, 0.1974], ["Tl", "6c", 0, 0, 0.4013], ["I", "3b", 0, 0, 0.5], ["I", "6c", 0, 0, 0.1057], ["I", "6c", 0, 0, 0.303]], "relaxed_in": "r²SCAN+rVV10", "starting_structure": "a calculated one, made by putting other elements into a structure from the Materials Project or the Crystallography Open Database and relaxing it with the learned potential PET-OMat"}, "ground_state": {"method": "r²SCAN+rVV10", "program": "dft", "energy_above_hull_meV_per_atom": 15, "magnetic_order": "none"}, "notes_on_the_results": {"notes": ["By Löwdin's projections, I1's p orbital along the axis of Vzz holds 1.91 electrons, and the two across it 1.90 each on average; I2's p orbital along the axis of Vzz holds 1.80 electrons, and the two across it 1.83 each on average; I3's p orbital along the axis of Vzz holds 1.80 electrons, and the two across it 1.83 each on average. These counts move charge from anions to cations, so they compare only between sites with like neighbours, and to about 0.03 electron. In our tests an imbalance of under 0.2 electron followed the gradient poorly."]}, "run_times": {"this_property": ["r²SCAN+rVV10 single point with electric field gradients (10 atoms, 128 k-points): 35 s on 4 vCPUs (Intel Xeon).", "r²SCAN+rVV10 single point (10 atoms, 128 k-points): 37 s on 4 vCPUs (Intel Xeon).", "Together these used 4.8 vCPU-minutes."]}}